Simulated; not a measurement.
{"formula": "ScPd5As", "space_group": "P4/mmm", "property": "phonon-limited electrical resistivity", "method": {"name": "Harmonic phonons and their coupling to the electrons by linear response in r²SCAN, without spin–orbit coupling, and then the Boltzmann equation, whose result our own script scales to the converged plasma energy", "program": "dft", "known_error": "In our tests it gave 0.35 to 1.6 times the measured resistivities of 37 compounds, and typically 0.85 times."}, "notes": ["The mesh of phonons stands for a supercell 12 Å wide. The electrons' smearing of 0.4 eV, with which the phonons were calculated, can hide a weak charge-density wave. For the sums over the Fermi surface, the phonons and their coupling were interpolated onto a much denser mesh.", "The resistivity that is given without an axis is the inverse of the conductivity's mean over directions, the mean free path is a mean too, and the plasma energy a root mean square.", "The mean free path isn't scaled to the converged plasma energy, and its convergence with the mesh for the Fermi surface wasn't checked. With an eighth of the points on the mesh for the Fermi surface, the resistivity comes out within 1%, and the wire's differs by under 1%. The full mesh's density of states is within 3% of the converged one. The phonons' own mesh wasn't refined. At q = (0.5, 0, 0), q = (0.5, 0, 0.5), q = (0.5, 0.5, 0) and q = (0.5, 0.5, 0.5) in the reciprocal axes of the cell that is given, where a distortion would double the primitive cell, the phonons are merely interpolated, so an instability there could be missed.", "In our tests on 20 superconductors, λ in r²SCAN was typically 1.5 times the value inferred from experiment."], "values": {"resistivity_300K_microohm_cm": 17, "resistivity_by_axis_300K_microohm_cm": {"a": 21, "c": 12}, "resistivity_rise_300K_percent_per_K": 0.36, "resistivity_77K_microohm_cm": 2.9, "resistivity_of_8nm_wire_along_best_of_three_axes_300K_microohm_cm": 49, "current_weighted_mean_free_path_300K_nm": 24, "drude_lifetime_300K_fs": 30, "electronic_thermal_conductivity_by_wiedemann_franz_300K_W_per_m_K": 43, "plasma_energy_eV": 3.1, "plasma_energy_by_axis_eV": {"a": 2.9, "c": 3.4}, "root_mean_square_fermi_speed_1e6_m_per_s": 0.51, "states_of_both_spins_at_fermi_level_per_eV_per_atom": 0.23, "electron_phonon_coupling_lambda": 0.17, "transport_electron_phonon_coupling": 0.15, "phonon_energy_below_which_half_of_the_transport_coupling_lies_meV": 15, "phonon_energy_below_which_half_of_the_resistivity_at_77K_lies_meV": 13}, "structure": {"cell": {"a": 4.007, "c": 6.984}, "sites": [["Sc", "1a", 0, 0, 0], ["Pd", "1c", 0.5, 0.5, 0], ["Pd", "4i", 0, 0.5, 0.2839], ["As", "1d", 0.5, 0.5, 0.5]], "relaxed_in": "r²SCAN", "starting_structure": "a calculated one from the Alexandria database"}, "ground_state": {"method": "r²SCAN", "program": "dft", "energy_above_hull_meV_per_atom": 0, "magnetic_order": "none"}, "notes_on_the_results": {"notes": ["In μΩ cm, the resistivity is 1207 times the transport coupling, λ_tr, over the square of the plasma energy in eV, times 0.96 for how fully 300 K excites the phonons, and times 0.95 for the rest: the current favours the states that scatter least, and the bands change within kT of the Fermi level. The rise with temperature and the value at 77 K are by Ziman's formula, which at 77 K lay 10 to 80% above the full Boltzmann equation in our tests.", "The wire is a square one along c, the best of three directions at right angles, whose walls scatter every electron diffusely. Wires in other directions may differ: in our two tests on cubic metals, they gave up to 7% more in NiAl, and about twice as much in ReO₃."]}, "run_times": {"this_property": ["r²SCAN single point, 2 runs (7 atoms): 7 s (72 k-points) and 12 s (720 k-points) on 4 vCPUs (Intel Xeon).", "r²SCAN relaxation (7 atoms, 384 k-points, 3 steps): 14 s on 4 vCPUs (Intel Xeon).", "r²SCAN DFPT electron–phonon coupling with its ground state, Boltzmann resistivity and Eliashberg equations (7 atoms, 486 k-points, 18-point q-mesh, 9,216-point fine k- and q-mesh): 5.7 min on 60 vCPUs (Intel Xeon).", "Together these used 5.8 vCPU-hours."]}}